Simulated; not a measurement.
{"film": "Ru", "face": "Ru(0001)", "precursor": "Ru(chd)(CO)3", "co_reactants": ["NH3", "H2"], "abbreviations": {"chd": "1,3-cyclohexadiene, C6H8", "C6H6": "benzene, C6H6"}, "about": "A calculated cycle of thermal atomic layer deposition (ALD), in growth on one face of the film itself, so it says nothing of nucleation on another material. Its values are calculated, and use a measurement only where they say so. The precursor and the process may never have been tried, and volatility wasn't calculated. * marks an adsorbed species, (g) a gas and (s) a solid. Formulas show which atoms are joined, and no multiple bonds.", "caveat": "In rev-vdW-DF2's tests of this slab with Cl, CO and an adatom, a finer k-mesh than the energies' moved an energy of adsorption by up to 0.01 eV (0.5%), a wider cell (where the site was the same) by 0.01 eV (0.6%), and more held layers by 0.07 eV (3.3%), where the percentages are of those energies' mean size.", "series": ["Thermal ALD on Ru(0001) with NH3 and then H2, in which the metal's precursor changes", "Thermal ALD on Ru(0001) from Ru(chd)(CO)3, in which the co-reactant changes", "Thermal ALD from Ru(chd)(CO)3 and NH3 and then H2, in which the film or its face changes"], "conditions": "Ru(chd)(CO)3 at 10 Pa for 2 s, then NH3 at 100 Pa for 10 s, then H2 at 100 Pa for 10 s, each followed by 5 s in vacuum.", "method": {"slab": "The slab was cut from the crystal at rev-vdW-DF2's lattice (a = 2.711, c = 4.276 Å), and is 6.4 Å thick, with its lowest 50% of atoms held.", "dft": "Plane-wave PAW DFT in our DFT code. Each adsorbed fragment and each step was calculated alone on a slab about 11 to 14 Å wide. Learned potentials proposed poses and paths, and rev-vdW-DF2 gave the structures and the adsorbates' harmonic vibrations. r²SCAN+rVV10, optB88-vdW and RPBE are single points on those. optB88-vdW is close kin to rev-vdW-DF2, so their agreement shows little. RPBE has no dispersion, and can leave a molecule unbound on those structures, which acts as a false barrier to its landing, so its kinetics means little for bulky precursors.", "network": "The steps were listed by rule: the loss of each ligand, the scissions of small fragments, chosen transfers of H and of ligands, and the ways to volatile products. A step outside that list may be faster. A metal complex or silane that any of our cycles doses is taken only in the pose in which it lands, even where a step makes it on the face. Some have a form that is lower by 0.2 to about 2 eV, so such a step can be far too slow. A larger ligand breaks down only by the one or two routes that a rough search with the learned potential PET-MAD found easiest, and takes H in one order. That choice matters: for one Ru precursor, adding other cycles' carbon fragments cut the growth 7 to 600 times, and the precursor's own deposition thousands of times.", "rates": "Harmonic transition-state theory, on the adsorbates' own modes less a saddle's lowest, with those under 50 cm⁻¹ raised to that, and ideal gases with their full entropy. There's no tunnelling, and equivalent paths count once. Diffusion and a molecule's landing in its adsorbed state are assumed to have no barrier. An atom joins or leaves a solid, with no barrier, as a bare adatom. On a flat face a lone one usually lies well above the solid, so the last ligand may leave more easily at a real step or island. A metal atom can also do so with one of the face's O, as at a kink, and in a further run with one halogen. Either can give etching, which may or may not be real. Where DFT's layers of a compound film's own elements, or of Al or Zn, gather into islands, atoms also pass straight between those and the solids, which can speed etching as well as growth, though a step's values are a lone adatom's. Other atoms first have to leave theirs.", "simulation": "Our own mean-field rate equations, with 15 sites a nm² and nothing fitted to measurements, ran from the clean face for up to 100 cycles. Residues can go on building up for thousands, so even a growth that isn't marked as still changing may later fall, or stop. By-products never return, one with a metal, Si or B but no C or H leaves no faster than its vapour pressure in that functional allows (where it isn't also a reactant, and the calculated solids and 100 Pa of O2 can make it up; RPBE's is often many powers of ten above the others', and can give false etching), and the face keeps its structure. In a cycle, residues stay on top and block the face, and a solid that their chemical potentials favour is only noted. The precursor was also run by itself, on the steps that all its cycles on this face share, and once more with its metal's carbides, nitrides, oxides and phosphides free to grow and one atomic layer of the film within reach. Any carbon of its own can also become graphite, with no barrier, in a third such run, and in no other. In those three its own O, and its N except on a nitride, are crowded as its other fragments are. No other solid has a surface of its own, so the model can miss the growth of an oxide that ends a real window. The cycles ended sooner only where they repeated exactly, or were very slow to integrate. Any others are marked as still changing if their deposit varied by over 5% plus 0.005 atoms a nm² in the last 30, unless they swing. A swing's mean can depend on the time steps. Bare foreign adatoms that are under 1e-20 a site name no solid, unless the face also holds islands of them, or bare carbon chains.", "crowding": "A fragment's binding weakens as in DFT's layers of it, or of one with the same two or more atoms other than H, and steeply beyond the densest, which a small cell can make too sharp for a large ligand. Any other, and NH3, is raised by the layer's spreading pressure times its van der Waals footprint, and if it's volatile by at most its binding. Any attraction in DFT's layers is left out, unless single atoms gather into islands. A gas with a calculated vapour pressure counts as volatile above 1e-4 Pa, a sharp switch that can itself start or stop the growth. Only this cycle's own layers lend their curves, so another cycle on this face may crowd the same fragment differently. A molecule that may lie on top of the layer takes almost no room, so one that evaporates slowly can pile up past a layer. A metal complex's saddle is raised as its reactants are, and any other by the mean of its two sides. There are no hydrogen bonds between unlike species, so NH3 and H2O are hindered too much. In 5678 of our rev-vdW-DF2 calculations of a fragment or a saddle in a layer of another, made after this rule was chosen, the mean rise was 0.52 eV, and 0.80 eV by this rule, whose mean error was 0.50 eV (77% of the rises' mean size). 40% of those layers were of O, CO, Cl or F, and 75% on pure metals. A full layer can jam, since a step's products need their whole size in it, which can give a false lack of growth. Growth can be very sensitive to those sizes: making one residue 7% smaller cut one cycle's a hundredfold, and giving fragments that differ only in H their own sizes, in place of one, moved some onsets by over 200 K, in several functionals alike. The model also assumes that H crowds only H, that bare metal atoms crowd only each other, that a co-reactant's own O, N, halogen, Si, B, Al or Zn species crowd only each other (but for O beside a halide or oxide precursor), and that all the rest crowd each other. In DFT's layers those groups do crowd each other. The assumption stands in for a real layer's defects and for reactions on top of it, so the groups' amounts can add up to more than a real face holds. One further run has a single group. Where a layer was calculated in two cells, and its lone fragment binds more strongly in the wider one than in the narrower, that gain is left out, as is any smaller repulsion."}, "checks_against_measurements": ["This model missed our pass mark against published processes (70% of each outcome right, and temperatures within 50 K, better than guessing their median and 75% in order). So did an earlier version, whose cases guided its changes. It ran at its own doses, on flat faces, and is fitted to no case, but wasn't built blind to any. Growth counted, self-limited or not, at any temperature that the paper tried, unless one foreign solid stayed favoured. The figures are rev-vdW-DF2's. Its new cases are too few for a pass. Of 6 processes that grew the metal, it grew it in 3, but all of those are just old cases with one more dose. In 6 that grew an oxide or a nitride, it grew no metal, but nothing else either. For 7 precursors, its temperatures of decomposition were a mean 219 K from the published ones (42% of the absolute temperature; +162 K with its sign), or 120 K (23%; +40 K) if their carbon can become graphite, against 85 K for guessing their median. Many of the published ones are only upper bounds, and one is disputed. On the old cases, which are no test of the changes, it grew the metal in 19 of the 24 that did (RPBE in 4, and rev-vdW-DF2 in 2 if every adsorbate crowds every other), and wrongly in 3 of the 11 that didn't. It was off by 78 K (16%; +58 K) in 18 lowest reported temperatures of growth, against 47 K for guessing, and by 267 K (50%; +255 K) in 8 of decomposition, or 126 K (24%; +37 K) with graphite, against 86 K. Temperatures outside 50 to 650 °C count as those ends, and without graphite 9 of the 15 precursors didn't decompose below 650 °C. Most of the processes that grew the metal burn the ligands of Ru, Rh or Ir, and none confirms the model's growth from a chloride, or of a silicide or an aluminide.", "Against the tabulated enthalpies of 26 whole reactions of 12 precursors (halides, carbonyls and RuO₄), for each molecule of precursor, the mean absolute error was 1.57 eV (47% of the mean size) in rev-vdW-DF2, 1.59 (47%) in r²SCAN+rVV10, 1.94 (57%) in optB88-vdW and 1.76 (52%) in RPBE. Every one was too far uphill in every method, so the methods' spread doesn't show this error. VASP repeated three of them in all but RPBE, and was a further 0.05 to 0.36 eV uphill (2% to 13% of the error). In rev-vdW-DF2, 93 differences between them of over 0.3 eV (5.1 on average) were 15% off, and 95% had the right sign. So rev-vdW-DF2 missed our pass mark (0.5 eV and 15%). For 3 that burn two precursors' ligands, the mean absolute error was 5.53 eV (8.9% of the mean size) in rev-vdW-DF2, 4.46 (7.1%) in r²SCAN+rVV10, 5.67 (9.1%) in optB88-vdW and 4.88 (7.8%) in RPBE. So rev-vdW-DF2 missed our pass mark (the same).", "Against 15 barriers of small molecules on Ru, Rh, Ir and NiAl, derived from measurements (three are those of functionals that match molecular beams, one of them RPBE), the mean absolute error was 0.41 eV (46% of the mean size) in rev-vdW-DF2, 0.50 (55%) in r²SCAN+rVV10, 0.35 (39%) in optB88-vdW and 0.16 (18%) in RPBE. On average rev-vdW-DF2 put the 7 from the gas 0.56 eV (77%) too low, the 5 splittings on the surface 0.29 eV (31%) too low and the 3 recombinations 0.28 eV (22%) too high. In rev-vdW-DF2, 29 differences between them of over 0.2 eV (0.87 on average) were 58% off, and 86% had the right sign. So rev-vdW-DF2 missed our pass mark (0.2 eV and 25%, with differences under 50% off and 85% right in sign). RPBE met it. Trends between faces are barely tested. No measured case had a halogen, a precursor or a large ligand, or was on Mo or a silicide.", "Against 9 binding energies of H, O and small molecules on Ru, Rh and Ir, derived from measurements, the mean absolute error was 0.33 eV (29% of the mean size) in rev-vdW-DF2, 0.49 (43%) in r²SCAN+rVV10, 0.33 (29%) in optB88-vdW and 0.29 (25%) in RPBE. In rev-vdW-DF2, all of them were too strong. RPBE's error is mostly that of NH₃ and two alkanes, which it binds too weakly or not at all. In rev-vdW-DF2, 7 differences between them of over 0.2 eV (0.61 on average) were 25% off, and 100% had the right sign. So rev-vdW-DF2 missed our pass mark (0.2 eV and 25%, with differences under 50% off and 85% right in sign). Trends between faces are barely tested. No measured case had a halogen, a precursor or a large ligand, or was on Mo or a compound."], "this_network": {"fragments": 82, "steps": {"with a saddle": 113, "with no saddle on their lowest proposed path": 2, "with an estimated top": 3}, "layers": 17}, "how_steps_are_given": "Each functional's list is the reaction energy and the barrier (electronic, in eV), and log10 of the rate constant per second at 200, 300 and 400 °C. All are for the bare face, and count from reactants that lie apart, so crowding changes them. A rate is the constant times each reactant's coverage, and a landing's is for one site at its dose's pressure. The bonds and the prefactor are rev-vdW-DF2's, and the prefactor goes with the electronic barrier at 300 °C. The lists of fastest steps rank only scissions, chosen transfers and desorption, and not additions or most other reverse steps, which may be faster.", "cycle": {"simulation": "rev-vdW-DF2's at 100 °C", "outcome": "unlimited growth, with solid C favoured", "its last cycle's balance for each Ru atom, to two figures, without traces but with side reactions, which an endless supply of gas can make huge": "Ru(chd)(CO)3(g) → Ru(s) + C6H6(g) + 3 CO(g) + H2(g)", "doubt": "For its gases to leave at 100 °C, the model's crowding has to weaken their binding: C6H6's by at least 1.2 eV. On a real face they may stay, or react in another way.", "route": "One closed route along that cycle's net flows, for one unit of Ru. Others run beside it, so its net reaction needn't be the balance. On balance this route takes up no NH3 and H2.", "net": {"reaction": "Ru(chd)(CO)3(g) → Ru(s) + C6H6(g) + 3 CO(g) + H2(g)", "electronic energy, and free energy at 200, 300 and 400 °C with each gas at 1 bar, in eV": {"rev-vdW-DF2": [2.6, -0.44, -0.99, -1.54], "r²SCAN+rVV10": [2.89, -0.15, -0.7, -1.25], "optB88-vdW": [2.48, -0.57, -1.12, -1.66], "RPBE": [2.16, -0.88, -1.43, -1.98]}, "agreement": "The functionals agree on the sign at 300 °C, where they differ by up to 0.73 eV, or 69% of its mean size.", "by_other_methods": {"about": "Enthalpy at 298 K, partly from measurement. The gases and the solid's free atoms are in each method, in Gaussians, with rev-vdW-DF2's vibrations. The atoms condense by their elements' measured enthalpies of sublimation (CRC Handbook, 2000), and a compound forms from its elements in rev-vdW-DF2. It has no spin–orbit coupling, whose lowering of a heavy atom would put deposition further downhill. No rate or simulation uses it. Against the tabulated enthalpies of 12 reductions of gaseous halides and oxides by H₂, the mean absolute error was 0.46 eV (20% of the mean size) in ωB97M-V, 0.55 (23%) in ωB97M(2) and 0.35 (15%) in CCSD(T). So ωB97M-V missed our pass mark (0.5 eV and 15%). On the 26 reactions by which the slabs' methods were checked, the mean absolute error was 0.72 eV (21% of the mean size) in ωB97M-V, 0.85 (25%) in ωB97M(2) and 0.32 (9.4%) in CCSD(T). On the 3 that burn ligands, the mean absolute error was 1.68 eV (2.7% of the mean size) in ωB97M-V, 1.68 (2.7%) in ωB97M(2) and 0.32 (2.1%) in CCSD(T) (on the 1 that gave a value). No scored case had Rh or Ir.", "enthalpy_at_25_°C_eV": {"CCSD(T)": 1.58, "ωB97M-V": 1.03, "ωB97M(2)": 2.01}}}, "doses": [{"dose": "Ru(chd)(CO)3", "sum": "Ru(chd)(CO)3(g) → Ru(s) + C6H6(g) + 3 CO(g) + H2(g)", "steps": [{"step": "Ru(chd)(CO)3(g) → Ru(chd)(CO)3*", "rev-vdW-DF2": [-3.74, 0.0, 3.7, 3.7, 3.6], "r²SCAN+rVV10": [-4.39, 0.0, 3.7, 3.7, 3.6], "optB88-vdW": [-3.45, 0.0, 3.7, 3.7, 3.6], "RPBE": [-1.2, 0.0, 3.7, 3.7, 3.6]}, {"step": "Ru(chd)(CO)3* → Ru(cyclo[CH2CHCHCHCHCH])(CO)3* + H*", "rev-vdW-DF2": [-0.33, 0.54, 10.2, 10.9, 11.4], "r²SCAN+rVV10": [-0.39, 0.52, 10.5, 11.1, 11.6], "optB88-vdW": [-0.27, 0.59, 9.7, 10.5, 11.0], "RPBE": [0.07, 0.92, 6.2, 7.6, 8.6], "bonds_at_the_saddle": "C–H 1.42 Å", "log10_prefactor": 15.7}, {"step": "Ru(cyclo[CH2CHCHCHCHCH])(CO)3* → Ru(CO)3* + cyclo[CH2CHCHCHCHCH]*", "rev-vdW-DF2": [-1.02, 0.12, 12.1, 12.3, 12.5], "r²SCAN+rVV10": [-1.06, 0.16, 11.7, 12.0, 12.2], "optB88-vdW": [-1.04, 0.0, 13.0, 13.1, 13.1], "RPBE": [-1.02, 0.01, 13.0, 13.1, 13.1], "bonds_at_the_saddle": "Ru–C 2.49 Å", "log10_prefactor": 13.4}, {"step": "cyclo[CH2CHCHCHCHCH]* → C6H6* + H*", "rev-vdW-DF2": [-0.62, 0.47, 9.4, 10.1, 10.6], "r²SCAN+rVV10": [-0.7, 0.51, 9.0, 9.8, 10.3], "optB88-vdW": [-0.53, 0.53, 8.7, 9.5, 10.1], "RPBE": [-0.48, 0.55, 8.5, 9.4, 10.0], "bonds_at_the_saddle": "C–H 1.60 Å", "log10_prefactor": 14.2}, {"step": "C6H6* → C6H6(g)", "rev-vdW-DF2": [2.45, 2.45, -9.6, -5.1, -1.9], "r²SCAN+rVV10": [2.83, 2.83, -13.7, -8.5, -4.8], "optB88-vdW": [2.2, 2.2, -7.0, -2.9, -0.1], "RPBE": [0.64, 0.64, 9.6, 10.8, 11.6], "log10_prefactor": 16.4}, {"step": "Ru(CO)3* → Ru(CO)2* + CO*", "note": "Its top isn't a converged saddle, but is held where a learned potential's was.", "rev-vdW-DF2": [-0.11, 0.21, 11.0, 11.3, 11.6], "r²SCAN+rVV10": [-0.18, 0.24, 10.7, 11.1, 11.4], "optB88-vdW": [-0.08, 0.23, 10.8, 11.2, 11.5], "RPBE": [-0.05, 0.26, 10.4, 10.9, 11.2], "log10_prefactor": 13.2}, {"step": "Ru(CO)2* → Ru(CO)* + CO*", "rev-vdW-DF2": [0.18, 0.41, 9.1, 9.9, 10.5], "r²SCAN+rVV10": [0.25, 0.51, 8.0, 9.0, 9.7], "optB88-vdW": [0.07, 0.33, 10.0, 10.6, 11.1], "RPBE": [-0.23, 0.13, 12.1, 12.4, 12.6], "bonds_at_the_saddle": "Ru–O 3.27 Å", "log10_prefactor": 13.5}, {"step": "Ru(CO)* → Ru* + CO*", "rev-vdW-DF2": [-0.19, 0.27, 10.0, 10.5, 10.9], "r²SCAN+rVV10": [-0.21, 0.27, 9.9, 10.5, 10.8], "optB88-vdW": [-0.22, 0.26, 10.1, 10.5, 10.9], "RPBE": [-0.22, 0.31, 9.6, 10.2, 10.6], "bonds_at_the_saddle": "Ru–C 2.84 Å", "log10_prefactor": 12.9}, {"step": "CO* → CO(g)", "times": "3", "rev-vdW-DF2": [2.03, 2.03, -5.3, -1.7, 0.8], "r²SCAN+rVV10": [2.22, 2.22, -7.3, -3.4, -0.6], "optB88-vdW": [1.99, 1.99, -4.8, -1.3, 1.1], "RPBE": [1.65, 1.65, -1.2, 1.7, 3.7], "log10_prefactor": 16.2}, {"step": "2 H* → H2*, with no saddle by assumption", "note": "Many starts of H2* fell apart as they relaxed on the learned potential PET-MAD, so the simulation lets it split and rejoin with no saddle, beside any path that has one. DFT didn't test that.", "reaction_energy_eV": {"rev-vdW-DF2": 0.71, "r²SCAN+rVV10": 0.77, "optB88-vdW": 0.67, "RPBE": 0.66}}, {"step": "H2* → H2(g)", "rev-vdW-DF2": [0.52, 0.52, 9.1, 9.9, 10.5], "r²SCAN+rVV10": [0.69, 0.69, 7.3, 8.5, 9.3], "optB88-vdW": [0.44, 0.44, 9.9, 10.6, 11.1], "RPBE": [0.28, 0.28, 11.6, 12.0, 12.3], "log10_prefactor": 14.5}, {"step": "Ru* → Ru(s)", "reaction_energy_eV": {"rev-vdW-DF2": -1.34, "r²SCAN+rVV10": -1.37, "optB88-vdW": -1.26, "RPBE": -1.24}}]}]}, "competing_reactions": {"fastest_steps_of_each_reactant_and_ligand": {"Ru(chd)(CO)3*": [{"step": "Ru(chd)(CO)3* → Ru(chd)(CO)2* + CO*", "rev-vdW-DF2": [-0.52, 0.2, 11.0, 11.4, 11.7], "r²SCAN+rVV10": [-0.49, 0.23, 10.7, 11.2, 11.5], "optB88-vdW": [-0.64, 0.11, 12.0, 12.2, 12.4], "RPBE": [-0.77, 0.14, 11.6, 11.9, 12.1], "bonds_at_the_saddle": "Ru–C 2.72 Å", "log10_prefactor": 13.2}, {"step": "Ru(chd)(CO)3* → Ru(cyclo[CH2CHCHCHCHCH])(CO)3* + H*", "values": "as above"}, {"step": "Ru(chd)(CO)3* → Ru(CO)3* + chd*", "note": "Its top isn't a converged saddle, but is held where a learned potential's was.", "rev-vdW-DF2": [-0.57, 1.55, -2.1, 0.7, 2.6], "r²SCAN+rVV10": [-0.62, 1.54, -2.0, 0.8, 2.7], "optB88-vdW": [-0.6, 1.49, -1.4, 1.2, 3.1], "RPBE": [-0.31, 1.98, -6.7, -3.1, -0.6], "log10_prefactor": 14.3}, {"step": "Ru(chd)(CO)3* → Ru(chd)(CO)3(g)", "rev-vdW-DF2": [3.74, 3.74, -19.1, -12.2, -7.3], "r²SCAN+rVV10": [4.39, 4.39, -26.0, -17.9, -12.2], "optB88-vdW": [3.45, 3.45, -16.0, -9.6, -5.2], "RPBE": [1.2, 1.2, 8.0, 10.2, 11.7], "log10_prefactor": 20.7}], "NH3*": [{"step": "NH3* → NH3(g)", "rev-vdW-DF2": [1.19, 1.19, 3.7, 5.6, 7.0], "r²SCAN+rVV10": [1.3, 1.3, 2.4, 4.6, 6.1], "optB88-vdW": [1.17, 1.17, 3.9, 5.8, 7.2], "RPBE": [0.64, 0.64, 9.5, 10.4, 11.1], "log10_prefactor": 16.1}, {"step": "NH3* + O* → NH2* + OH*", "rev-vdW-DF2": [0.55, 1.15, 1.0, 3.0, 4.4], "r²SCAN+rVV10": [0.57, 1.22, 0.3, 2.4, 3.9], "optB88-vdW": [0.58, 1.14, 1.1, 3.1, 4.5], "RPBE": [0.66, 1.13, 1.2, 3.2, 4.6], "bonds_at_the_saddle": "N–H 2.07 Å, H–O 0.99 Å", "log10_prefactor": 13.1}, {"step": "NH3* → NH2* + H*", "rev-vdW-DF2": [-0.18, 1.21, 1.0, 3.0, 4.4], "r²SCAN+rVV10": [-0.24, 1.24, 0.7, 2.8, 4.2], "optB88-vdW": [-0.12, 1.27, 0.4, 2.5, 3.9], "RPBE": [-0.01, 1.36, -0.6, 1.7, 3.2], "bonds_at_the_saddle": "N–H 1.42 Å", "log10_prefactor": 13.7}], "H2*": [{"step": "H2* → 2 H*", "rev-vdW-DF2": [-0.71, 0.04, 13.0, 13.1, 13.1], "r²SCAN+rVV10": [-0.77, 0.02, 13.0, 13.1, 13.1], "optB88-vdW": [-0.67, 0.05, 13.0, 13.1, 13.1], "RPBE": [-0.66, 0.04, 13.0, 13.1, 13.1], "bonds_at_the_saddle": "H–H 1.18 Å", "log10_prefactor": 13.4}, {"step": "H2* → H2(g)", "values": "as above"}], "chd*": [{"step": "chd* → cyclo[CH2CHCHCHCHCH]* + H*", "rev-vdW-DF2": [-0.78, 0.02, 13.0, 13.1, 13.1], "r²SCAN+rVV10": [-0.83, 0.02, 13.0, 13.1, 13.1], "optB88-vdW": [-0.72, 0.09, 13.0, 13.1, 13.1], "RPBE": [-0.64, 0.1, 12.9, 12.9, 13.0], "bonds_at_the_saddle": "C–H 1.39 Å", "log10_prefactor": 13.2}, {"step": "chd* → chd(g)", "rev-vdW-DF2": [2.48, 2.48, -8.4, -3.8, -0.6], "r²SCAN+rVV10": [2.89, 2.89, -12.8, -7.4, -3.7], "optB88-vdW": [2.29, 2.29, -6.4, -2.1, 0.8], "RPBE": [0.72, 0.72, 10.3, 11.7, 12.6], "log10_prefactor": 18.0}], "CO*": [{"step": "CO* → CO(g)", "values": "as above"}, {"step": "CO* → C* + O*", "rev-vdW-DF2": [-0.25, 2.03, -8.7, -5.1, -2.5], "r²SCAN+rVV10": [-0.44, 2.07, -9.1, -5.4, -2.8], "optB88-vdW": [-0.18, 2.13, -9.8, -5.9, -3.2], "RPBE": [0.21, 2.42, -12.9, -8.5, -5.4], "bonds_at_the_saddle": "C–O 1.77 Å", "log10_prefactor": 12.8}]}, "the_precursor_alone": {"about": "One dose and purge of the precursor on the clean face at 400 °C, in rev-vdW-DF2's simulation.", "gases_given_off_less_taken_up_per_nm2": {"CO(g)": 370000, "H2(g)": 120000, "Ru(chd)(CO)3(g)": -120000, "C6H6(g)": 120000, "chd(g)": 2.4}, "left_on_each_nm2": {"CCHC*": 0.75, "C2*": 0.13}, "one_of_its_routes": "Ru(chd)(CO)3(g) → Ru(s) + C6H6(g) + 3 CO(g) + H2(g)", "steps": [{"step": "Ru(chd)(CO)3(g) → Ru(chd)(CO)3*", "values": "as above"}, {"step": "Ru(chd)(CO)3* → Ru(cyclo[CH2CHCHCHCHCH])(CO)3* + H*", "values": "as above"}, {"step": "Ru(cyclo[CH2CHCHCHCHCH])(CO)3* → Ru(CO)3* + cyclo[CH2CHCHCHCHCH]*", "values": "as above"}, {"step": "cyclo[CH2CHCHCHCHCH]* → C6H6* + H*", "values": "as above"}, {"step": "C6H6* → C6H6(g)", "values": "as above"}, {"step": "Ru(CO)3* → Ru(CO)2* + CO*", "values": "as above"}, {"step": "Ru(CO)2* → Ru(CO)* + CO*", "values": "as above"}, {"step": "Ru(CO)* → Ru* + CO*", "values": "as above"}, {"step": "CO* → CO(g)", "times": "3", "values": "as above"}, {"step": "2 H* → H2*", "rev-vdW-DF2": [0.71, 0.75, 5.9, 7.5, 8.5], "r²SCAN+rVV10": [0.77, 0.79, 5.4, 7.0, 8.2], "optB88-vdW": [0.67, 0.72, 6.4, 7.9, 8.9], "RPBE": [0.66, 0.7, 6.5, 7.9, 9.0], "bonds_at_the_saddle": "H–H 1.18 Å", "log10_prefactor": 14.1}, {"step": "H2* → H2(g)", "values": "as above"}, {"step": "Ru* → Ru(s)", "values": "as above"}]}, "by_thermodynamics": {"about": "Each reactant's most favourable overall reaction by itself or with the film, whatever its rate, among the calculated solids and this network's gases, by rev-vdW-DF2's free energy at 300 °C.", "Ru(chd)(CO)3": {"reaction": "Ru(chd)(CO)3(g) → Ru(s) + 11/2 C(s) + 3/2 CO2(g) + 2 CH4(g)", "electronic energy, and free energy at 200, 300 and 400 °C with each gas at 1 bar, in eV": {"rev-vdW-DF2": [-3.62, -4.99, -5.26, -5.51], "r²SCAN+rVV10": [-3.72, -5.1, -5.36, -5.61], "optB88-vdW": [-3.59, -4.96, -5.23, -5.48], "RPBE": [-2.92, -4.29, -4.55, -4.81]}, "agreement": "The functionals agree on the sign at 300 °C, where they differ by up to 0.81 eV, or 16% of its mean size."}, "NH3": {"reaction": "NH3(g) → 3/2 H2(g) + 1/2 N2(g)", "electronic energy, and free energy at 200, 300 and 400 °C with each gas at 1 bar, in eV": {"rev-vdW-DF2": [0.84, -0.01, -0.12, -0.24], "r²SCAN+rVV10": [0.99, 0.14, 0.03, -0.09], "optB88-vdW": [0.77, -0.08, -0.19, -0.31], "RPBE": [0.8, -0.05, -0.16, -0.28]}, "agreement": "The functionals disagree on the sign at 300 °C, where they differ by up to 0.22 eV, or 176% of its mean size."}, "H2": "none"}, "decomposition_in_the_gas": {"method": "Single points in Gaussian bases in our DFT code, on PBE0-D3(BJ) structures, for the single steps that a search with the learned potential OrbMol-v2 found likeliest. Saddles have transition-state theory's rates, and bonds that break without one a ceiling, from rejoining at every collision. The rates are for 10 Pa of the vapour in 100 Pa of N2, and are forward ones alone, so less is lost where the products rejoin. Surfaces, chains and routes of several steps aren't counted, and can be far faster. Against 5 measured rates of silanes' and aluminium alkyls' eliminations at high pressure, the rates were off by a mean factor of 18.1 in ωB97M-V, 19.8 in PBE0-D3(BJ) and 86.0 in r²SCAN-D4. As free-energy barriers, in ωB97M-V, 8 differences between them of over 0.2 eV (0.68 on average) were 29% off, and 100% had the right sign. So ωB97M-V missed our pass mark (tenfold, with differences under 50% off and 85% right in sign). No transition metal's rate was checked, nor the slowing at low pressure. These rates aren't in the simulation.", "Ru(chd)(CO)3": {"fastest_at_400_°C": "Ru(chd)(CO)3 → Ru(chd)(CO)2 + CO", "doubts": ["A cyclic diene can pass its hydrogens to the metal and on to another ligand, or lose them as H2, in several steps, which the total lacks."], "log10 of a ceiling on the calculated channels' forward rate per second at 200, 300 and 400 °C": {"ωB97M-V": [0.9, 4.0, 5.7], "PBE0-D3(BJ)": [-1.1, 2.3, 4.6], "r²SCAN-D4": [-1.6, 1.9, 4.3], "ωB97M(2)": [-0.6, 2.7, 4.9], "CCSD(T)": [0.6, 3.7, 5.6]}}, "NH3": {"fastest_at_400_°C": "NH3 → NH2 + H", "log10 of a ceiling on the calculated channels' forward rate per second at 200, 300 and 400 °C": {"ωB97M-V": [-38.2, -29.6, -23.6], "PBE0-D3(BJ)": [-36.8, -28.6, -22.7], "r²SCAN-D4": [-36.3, -28.1, -22.3], "ωB97M(2)": [-38.4, -29.8, -23.8], "CCSD(T)": [-37.9, -29.4, -23.5]}}, "H2": {"fastest_at_400_°C": "H2 → 2 H", "log10 of a ceiling on the calculated channels' forward rate per second at 200, 300 and 400 °C": {"ωB97M-V": [-39.8, -31.6, -25.8], "PBE0-D3(BJ)": [-38.0, -30.1, -24.5], "r²SCAN-D4": [-39.4, -31.3, -25.6], "ωB97M(2)": [-39.8, -31.6, -25.8], "CCSD(T)": [-40.2, -31.9, -26.1]}}}}, "simulated_growth": {"about": "Simulated every 25 °C. Growth is the metal's atoms a nm² in the last cycle, and counts from 0.15. It's unlimited, as in chemical vapour deposition, if it's over 30 or if a dose of the precursor by itself still deposits over a quarter as much after 200 to 1,900 s of it, on the shared steps, which lack any traps or routes that this cycle's add. That deposit may then still be changing, by tenfold or more. What one reactant deposits otherwise is named at about that share, and etching is a net loss of the metal. Such rates assume an endless supply of gas. Self-limited growth needn't be saturated, since the cycle may clear the residues that stop a reactant by itself. A window is where growth is self-limited, the metal's share of the deposit is within 9 at.% of the film's, the precursor doesn't go on depositing with its residues, and no foreign solid is named. One is named only if it's favoured at the end of every dose (in unlimited growth, of the precursor's), among the elements and the incomplete set of compounds, nearly all binary, that were calculated. The face also has to hold over one atom a nm² of each of its foreign elements, even if only in whole ligands, so a solid may be favoured within a window too. Of several, the one that gains most for each of its atoms is named, though another may be more stable. All four functionals put every checked deposition from a halide, a carbonyl or RuO4 too far uphill, by about half of its enthalpy's mean size, so a lack of growth, or etching, may be false even where they agree.", "doubt": "The precursor's carbon has no sink in the model's main runs, so any that stays shuts the face, and limits the growth by assumption. A lack of deposition by the precursor alone, or a window's upper end, is therefore no sign that it's stable. In the other limit, if its carbon can also become graphite with no barrier, which may be too easy, the precursor alone first goes on depositing at 100 °C in rev-vdW-DF2. Only bare C atoms and chains become graphite, so any other fragments can jam the face, and delay that by over 100 K.", "rev-vdW-DF2": {"outcomes": {"50 to 75 °C": "no growth of Ru", "100 to 525 °C": "unlimited growth, with solid C favoured", "550 to 600 °C": "unlimited growth, with solid C favoured; the precursor by itself deposits more if its residues can form RuC (which is unstable to its elements at 300 °C, and so stands for an impure film)", "625 to 650 °C": "unlimited growth, with solid C favoured"}, "°C": [100, 200, 250, 300, 350, 400], "Ru in a cycle": [0.78, 43, 960, 11000, 70000, 130000, 120000], "Ru from the precursor alone, with no sink for its carbon": [0.81, 42, 960, 100000], "Ru from the precursor alone, if its residues can form solids, and its carbon graphite, with no barrier": [0.81, 42, 960, 11000, 76000, 130000, 120000], "still_changing_in_the_last_cycle": "275 °C", "C left in broken ligands by its first dose": [0, 0, 0, 0.075, 0.91, 4.7, 11], "at_75_°C_where_the_cycles_give_no_growth": {"left_on_each_nm2": {"CO*": 12, "H*": 5.5, "N*": 3.3, "NH*": 1.5}, "most_limiting_step": "CO* → CO(g), in the dose and purge of Ru(chd)(CO)3. Its barrier on the bare face is 2.03 eV. Made ten times faster both ways, it raises the growth a few cycles later from 0.065 to 0.47, the most of 10 tried that pile up no residue. Over the last 20 of 200 more cycles the mean growth is 0.47 with that haste, and 0.065 without."}}, "r²SCAN+rVV10": {"outcomes": {"50 to 75 °C": "no growth of Ru", "100 to 575 °C": "unlimited growth, with solid C favoured", "600 to 650 °C": "unlimited growth, with solid C favoured; the precursor by itself deposits more if its residues can form RuC (which is unstable to its elements at 300 °C, and so stands for an impure film)"}, "°C": [100, 200, 250, 300, 350, 400], "Ru in a cycle": [0.19, 6.9, 190, 2800, 25000, 120000, 120000], "Ru from the precursor alone, with no sink for its carbon": [0.19, 6.9, 190, 2700, 5500, 12000, 57000], "Ru from the precursor alone, if its residues can form solids, and its carbon graphite, with no barrier": [0.19, 6.9, 190, 2800, 25000, 120000, 120000], "C left in broken ligands by its first dose": [0, 0, 0, 0.014, 0.17, 1.1, 3.9], "at_75_°C_where_the_cycles_give_no_growth": {"left_on_each_nm2": {"H*": 13, "CO*": 12, "NH3*": 4.0, "N*": 0.39}, "most_limiting_step": "CO* → CO(g), in the dose and purge of Ru(chd)(CO)3. Its barrier on the bare face is 2.22 eV. Made ten times faster both ways, it raises the growth a few cycles later from 0.042 to 0.23, the most of 11 tried that pile up no residue. Over the last 20 of 200 more cycles the mean growth is 0.23 with that haste, and 0.042 without."}}, "optB88-vdW": {"outcomes": {"50 °C": "no growth of Ru", "100 to 550 °C": "unlimited growth, with solid C favoured", "575 to 600 °C": "unlimited growth, with solid C favoured; the precursor by itself deposits more if its residues can form RuC (which is unstable to its elements at 300 °C, and so stands for an impure film)", "625 to 650 °C": "unlimited growth, with solid C favoured"}, "°C": [100, 200, 250, 300, 350, 400], "Ru in a cycle": [2.4, 100, 1900, 130000, 120000], "Ru from the precursor alone, with no sink for its carbon": [2.4, 100, 1900, 18000], "Ru from the precursor alone, if its residues can form solids, and its carbon graphite, with no barrier": [2.4, 100, 1900, 19000, 89000, 130000, 120000], "C left in broken ligands by its first dose": [0, 0, 0, 6.3, 15], "at_50_°C_where_the_cycles_give_no_growth": {"left_on_each_nm2": {"CO*": 12, "H*": 3.9, "NH3*": 1.5}, "most_limiting_step": "CO* → CO(g), in the dose and purge of Ru(chd)(CO)3. Its barrier on the bare face is 1.99 eV. Made ten times faster both ways, it raises the growth a few cycles later from 0.017 to 0.11, the most of 8 tried that pile up no residue. Over the last 20 of 200 more cycles the mean growth is 0.11 with that haste, and 0.017 without."}}, "RPBE": {"°C": [100, 200, 250, 300, 350, 400], "Ru in a cycle": [900, 2800, 5400, 6800], "Ru from the precursor alone, with no sink for its carbon": [900, 2700, 450, 110], "Ru from the precursor alone, if its residues can form solids, and its carbon graphite, with no barrier": [900, 2900, 7600, 12000], "still_changing_in_the_last_cycle": "350 °C", "C left in broken ligands by its first dose": [0, 0, 0, 0, 0.017, 0.49], "at_75_°C_where_the_cycles_give_no_growth": {"most_limiting_step": "CO* → CO(g), in the dose and purge of Ru(chd)(CO)3. Its barrier on the bare face is 1.65 eV. Made ten times faster both ways, it raises the growth a few cycles later from 0.12 to 0.55, the most of 8 tried that pile up no residue. Over the last 20 of 200 more cycles the mean growth is 0.54 with that haste, and 0.12 without."}}, "rev-vdW-DF2, if every adsorbate crowds every other": {"50 to 75 °C": "no growth of Ru", "100 to 325 °C": "unlimited growth, with solid C favoured", "350 °C": "unlimited growth", "375 to 575 °C": "unlimited growth, with solid C favoured", "600 °C": "unlimited growth, with solid C favoured; the precursor by itself deposits more if its residues can form RuC (which is unstable to its elements at 300 °C, and so stands for an impure film)", "625 to 650 °C": "unlimited growth, with solid C favoured"}}, "one_simulated_cycle": {"about": "Cycle 100 of rev-vdW-DF2's simulation at 100 °C, on each nm². Only the largest amounts are given.", "doses": [{"dose": "Ru(chd)(CO)3", "gases_given_off_less_taken_up": {"CO(g)": 2.3, "H2(g)": 1.4, "Ru(chd)(CO)3(g)": -0.78, "C6H6(g)": 0.78}, "left_after_its_purge": {"CO*": 12, "NH*": 4.6, "H*": 4.0, "N*": 3.3}}, {"dose": "NH3", "gases_given_off_less_taken_up": {"H2(g)": 0.7, "NH3(g)": -0.0074}, "left_after_its_purge": {"CO*": 12, "N*": 4.6, "H*": 3.8, "NH*": 3.4}}, {"dose": "H2", "gases_given_off_less_taken_up": {"H2(g)": -1.3}, "left_after_its_purge": {"CO*": 12, "NH*": 5.8, "H*": 4.0, "N*": 2.1}}], "atoms_still_piling_up_in_each_cycle": {"H": 0.013, "N": 0.0068}}, "simulated_window_up_to_400_°C": {"rev-vdW-DF2": "none", "r²SCAN+rVV10": "none", "optB88-vdW": "none", "RPBE": "none", "agreement": "No functional has one.", "rev-vdW-DF2, if every adsorbate crowds every other": "none"}}